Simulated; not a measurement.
{"formula": "Mn5CrO12", "space_group": "C2/m", "property": "electric field gradients and quadrupole couplings", "method": {"name": "r²SCAN+U+rVV10 (U = 1.7 eV on Mn and 1 eV on Cr)", "program": "dft", "known_error": "In our tests on 74 crystals, none a known magnet or with a U, 83 quadrupole couplings lay typically 10% from the measured ones, but small ones can be far off, and in four salts with nearly degenerate d orbitals Fe's Mössbauer splittings were mostly 1.6 to 3 times too large."}, "notes": ["The gradients are for atoms at rest. Vzz is the tensor's principal value of largest size. A coupling is the size of eQVzz/h, for the isotope's tabulated quadrupole moment Q (Stone, IAEA, INDC(NDS)-0833, 2021). A site's number counts its element's sites in the structure's order.", "The gradients are those of the magnetic state, whose order, uneven filling of the orbitals or slight distortion can give a site a gradient or an asymmetry that the structure's symmetry forbids. Where it makes a site's atoms differ, the largest is given. An NQR line leaves out the hyperfine field of that order, which would split it.", "The remaining notes are on the crystal's structure and ground state.", "In our tests on oxides, the gap in r²SCAN with a U missed measured ones by 0.5 eV on average, and was about as often too wide as too narrow.", "r²SCAN+U+rVV10 can choose the wrong magnetic order, or give one to a crystal that really has none."], "caution": "The crystal's structure or ground state is in some doubt; see the notes after the results.", "values": {"sites": {"Mn1": {"Vzz_1e21_V_per_m2": 2.04, "asymmetry": 0.03, "Vzz_axis": "at 59° to its shortest bond (to O)", "isotope": "55Mn", "quadrupole_coupling_size_MHz": 16.3, "highest_NQR_line_MHz": 4.88}, "Mn2": {"Vzz_1e21_V_per_m2": 2.04, "asymmetry": 0.02, "Vzz_axis": "at 60° to its shortest bond (to O)", "isotope": "55Mn", "quadrupole_coupling_size_MHz": 16.3, "highest_NQR_line_MHz": 4.88}, "Mn3": {"Vzz_1e21_V_per_m2": 1.72, "asymmetry": 0.0, "Vzz_axis": "at 60° to its shortest bond (to O)", "isotope": "55Mn", "quadrupole_coupling_size_MHz": 13.7, "highest_NQR_line_MHz": 4.11}, "Cr": {"Vzz_1e21_V_per_m2": 11.5, "asymmetry": 0.0, "isotope": "53Cr", "quadrupole_coupling_size_MHz": 41.7, "highest_NQR_line_MHz": 20.8}, "O1": {"Vzz_1e21_V_per_m2": -3.27, "asymmetry": 0.31, "isotope": "17O", "quadrupole_coupling_size_MHz": 2.02, "highest_NQR_line_MHz": 0.596}, "O2": {"Vzz_1e21_V_per_m2": -3.49, "asymmetry": 0.0, "isotope": "17O", "quadrupole_coupling_size_MHz": 2.16, "highest_NQR_line_MHz": 0.648}, "O3": {"Vzz_1e21_V_per_m2": -3.48, "asymmetry": 0.0, "isotope": "17O", "quadrupole_coupling_size_MHz": 2.16, "highest_NQR_line_MHz": 0.647}, "O4": {"Vzz_1e21_V_per_m2": -3.27, "asymmetry": 0.31, "isotope": "17O", "quadrupole_coupling_size_MHz": 2.03, "highest_NQR_line_MHz": 0.597}}}, "structure": {"cell": {"a": 4.967, "b": 8.604, "c": 8.951, "beta": 100.66}, "sites": [["Mn", "2a", 0, 0, 0], ["Mn", "4g", 0, 0.3333, 0], ["Mn", "4h", 0, 0.1667, 0.5], ["Cr", "2d", 0, 0.5, 0.5], ["O", "4i", 0.1293, 0, 0.3927], ["O", "4i", 0.2977, 0, 0.8927], ["O", "8j", 0.2025, 0.1666, 0.1073], ["O", "8j", 0.1317, 0.3325, 0.3927]], "relaxed_in": "r²SCAN+U+rVV10 (U = 1.7 eV on Mn and 1 eV on Cr)", "starting_structure": "a calculated one from the Alexandria database"}, "ground_state": {"method": "r²SCAN+U+rVV10", "program": "dft", "energy_above_hull_meV_per_atom": 104, "magnetic_order": "ferromagnetic"}, "notes_on_the_results": {"notes": ["By Löwdin's projections, Mn1's d orbitals hold 4.97 electrons, and dxy + dx²−y² − (dxz + dyz)/2 − dz² is −0.03, with z along the axis of Vzz; Mn2's d orbitals hold 4.97 electrons, and dxy + dx²−y² − (dxz + dyz)/2 − dz² is −0.03, with z along the axis of Vzz; Mn3's d orbitals hold 4.97 electrons, and dxy + dx²−y² − (dxz + dyz)/2 − dz² is −0.02, with z along the axis of Vzz. These counts move charge from anions to cations, so they compare only between sites with like neighbours, and to about 0.03 electron. A positive imbalance makes Vzz more positive, but uneven p orbitals, which aren't counted, often outweigh it.", "The remaining notes are on the crystal's structure and ground state.", "The electrons with a U may settle in several states, and this is the lowest that a search found in this cell."]}, "run_times": {"this_property": ["r²SCAN+U+rVV10 single point with electric field gradients (18 atoms, 256 k-points, spin-polarised): 42 s on 16 vCPUs (AMD EPYC).", "r²SCAN+U+rVV10 single point (18 atoms, 256 k-points, spin-polarised): 52 s on 16 vCPUs (AMD EPYC).", "Together these used 25 vCPU-minutes."]}}